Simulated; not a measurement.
{"material": "amorphous SiO₂/largely crystalline HfO₂ with an oxide layer of 75% Ce and 25% Al", "family": "dipole layers between amorphous silica and largely crystalline hafnia", "design": {"dopant": "Al", "codopant": "Ce", "share": 75}, "added_cations_1e14_per_cm2": {"Al": 1.81, "Ce": 5.44}, "method": "Learned potentials made this structure. NEP89 quenched the two films, and PET-MAD relaxed them, and then, with every mass set to 25 u, melted the middle of the stack at 5000 K, held it at 3200 K for 4.5 ps, cooled it to 1400 K in 9 ps and then to 100 K, and relaxed it. r²SCAN at 500 eV (PAW, Γ point, dipole correction) then relaxed it for up to 12 steps, towards 0.12 eV/Å. Atoms tagged 0 stayed where the potentials put them, and those tagged 2 moved as one body. The undoped stacks' and crystalline oxides' values were calculated beforehand in the DFT code, with the same PAW files. A threshold shift is the vacuum step of a blank, which is the same stack with a layer of HfO₂, less this stack's.", "check_against_measurements": "This method missed its check: for six elements, differences between mean shifts were 0.32 V off, where 0.25 was allowed and predicting no change gives 0.44. That supports a large change's direction, and not its size. The other quantities are unchecked. Measured with Al alone, in other stacks: +40 mV for each 10¹⁴/cm² (Suarez-Segovia et al., IEEE Electron Device Letters), and +0.12 V for 0.56 nm of its oxide (Zheng et al., IEEE Transactions on Electron Devices, 2022). No measured shift was compared for Ce.", "limits": "There is no silicon channel, gate metal or fixed charge, and the layer was put at the interface by hand. The potentials have no explicit long-range electrostatics. PET-MAD's energies favour large dipoles more than r²SCAN's do, so it probably exaggerates differences between layers. The slab's free faces can set its gap. The melt's height is fixed by an assumed volume for each oxide, which the added thickness mostly repeats.", "note": "This is one small glass. Its step scatters from glass to glass by 0.6 to 1.2 V, depending on the layer, so only the mean of many is a prediction. A state's shares are as the DFT code divides it among the atoms, and another division would give other shares.", "zero_of_the_shifts": "The blank only adds HfO₂ to HfO₂, which should shift nothing, yet its vacuum step lies 0.26 ± 0.05 V from that of the stack with no layer, for an unknown cause. So the zero of these shifts is unsure by about that much, and those from the blank were mostly more negative than the measured ones.", "threshold_shift_of_all_cells_V": {"mean": -0.369, "standard_error": 0.062, "cells": 121, "mean_from_the_stack_with_no_layer": -0.102}, "r2SCAN": {"vacuum_step_hafnia_less_silica_eV": -0.278, "slab_gap_eV": 1.014, "highest_filled_state_shares": {"O": 0.96, "Si": 0.0, "Hf": 0.04, "Ce": 0.0, "Al": 0.0}, "lowest_empty_state_shares": {"O": 0.03, "Si": 0.0, "Hf": 0.0, "Ce": 0.96, "Al": 0.0}, "threshold_shift_V": -1.104, "largest_force_left_eV_per_angstrom": 0.079, "dopants": {"Al": {"effective_coordination_number": 3.97, "oxygen_bond_angstrom": 1.756, "share_of_its_oxygens_on_Si": 0.62, "share_of_its_oxygens_on_Hf": 0.38}, "Ce": {"effective_coordination_number": 4.37, "oxygen_bond_angstrom": 2.206, "share_of_its_oxygens_on_Si": 0.58, "share_of_its_oxygens_on_Hf": 0.42}}, "Si_O_Si_bridges": 38, "oxygens_on_one_Si": 19, "O_O_bonds": 0}, "structure_from_the_learned_potentials": {"cell_angstrom": [10.5, 10.5, 29.0], "elements": "O O O O O O O O Si O Si O O O Si O Si O O Si O Si O O Si Si Si O O O Si O O O Si O Si O O O Si O O O O O O O O Si Si Si Si O Si O O O O Si O O Si O Si O Si O O O Si Si Hf O O Hf Hf O O O O Hf O O O O O Hf O Hf O O O O Hf O O Hf O Hf O Hf O O O O O O Hf O O O O Hf Hf Hf O Hf O O Hf O O O Hf O Hf O O O Hf Hf O O Hf O Hf O O O Hf O Hf O O O Ce Ce O O O Al O Ce O O O O O O Ce Ce O Ce Al O O", "tags": "00101010110110110010100000011110010101010110100010100010111100111010101121212222121221211112112121121212221122221211212211212212212211211112121111111111111111111111111", "positions_angstrom": [[5.346, 7.885, 5.416], [6.791, 5.822, 5.817], [6.283, 0.599, 10.054], [0.037, 2.566, 6.632], [3.497, 3.856, 16.076], [3.437, 4.273, 8.051], [8.06, 3.831, 12.327], [1.665, 0.792, 5.664], [2.212, 7.358, 15.585], [8.008, 2.38, 10.124], [1.586, 2.216, 6.426], [7.255, 4.965, 9.915], [1.322, 9.856, 10.378], [2.336, 8.826, 7.162], [7.776, 0.884, 9.443], [1.88, 3.637, 9.898], [7.77, 0.373, 6.265], [4.191, 5.452, 5.792], [5.741, 3.053, 11.146], [1.474, 7.513, 7.639], [4.464, 0.839, 11.901], [8.383, 5.905, 6.086], [7.542, 0.557, 7.86], [5.347, 9.317, 7.612], [9.937, 8.491, 5.876], [5.214, 8.133, 8.727], [2.143, 9.734, 5.801], [9.85, 4.522, 9.765], [5.812, 6.299, 11.705], [3.916, 8.591, 9.613], [0.039, 0.341, 10.752], [5.153, 6.782, 7.812], [8.458, 3.424, 7.951], [5.355, 9.107, 13.014], [2.932, 2.97, 8.866], [3.018, 8.599, 14.918], [5.375, 6.476, 6.215], [8.485, 6.908, 11.115], [8.534, 5.994, 7.711], [2.664, 7.85, 11.749], [9.028, 3.075, 6.453], [2.763, 0.672, 16.415], [8.353, 7.562, 16.337], [8.937, 9.77, 5.966], [9.69, 0.058, 14.848], [9.098, 7.178, 5.339], [3.725, 9.862, 5.36], [1.899, 6.135, 6.859], [9.154, 0.088, 9.873], [8.52, 4.809, 8.822], [6.964, 6.688, 10.712], [2.922, 4.879, 6.62], [5.168, 9.394, 5.984], [10.449, 7.977, 7.33], [0.233, 9.975, 13.728], [0.84, 8.941, 5.097], [6.521, 7.82, 9.639], [0.209, 1.983, 10.758], [10.061, 0.1, 12.317], [0.457, 3.634, 10.676], [6.382, 10.398, 5.551], [2.355, 1.893, 7.812], [2.393, 8.475, 10.306], [4.047, 2.065, 9.58], [5.134, 1.606, 10.663], [8.192, 1.866, 5.757], [5.367, 0.208, 13.131], [2.261, 3.598, 5.828], [1.646, 7.446, 9.247], [8.988, 4.465, 5.602], [7.268, 8.109, 15.198], [7.253, 3.54, 10.996], [3.975, 2.367, 23.478], [1.762, 2.58, 18.542], [2.686, 4.12, 23.848], [7.859, 7.697, 18.417], [1.31, 4.119, 22.378], [0.187, 9.369, 22.081], [7.967, 5.862, 21.887], [7.962, 9.364, 21.887], [4.273, 4.925, 18.324], [3.972, 9.367, 23.478], [9.457, 6.019, 17.979], [5.44, 5.868, 22.08], [5.126, 7.617, 23.899], [6.446, 6.234, 17.979], [2.714, 9.367, 21.895], [5.08, 5.597, 16.299], [0.614, 4.182, 20.33], [10.488, 6.043, 19.768], [1.66, 0.19, 13.841], [7.932, 7.616, 23.839], [3.751, 9.631, 18.781], [7.176, 9.693, 15.513], [1.309, 7.62, 22.38], [4.125, 7.369, 19.742], [2.681, 0.617, 23.85], [2.527, 7.823, 18.648], [9.238, 7.735, 19.926], [3.977, 5.867, 23.476], [9.118, 0.903, 19.94], [6.561, 4.118, 22.373], [1.283, 9.47, 18.343], [10.372, 7.62, 23.903], [5.128, 4.118, 23.9], [2.684, 7.62, 23.851], [3.247, 6.843, 16.787], [6.408, 4.0, 20.202], [9.22, 9.367, 23.471], [2.717, 5.871, 21.894], [0.19, 2.369, 22.082], [5.436, 9.369, 22.083], [7.208, 1.573, 17.763], [9.222, 2.368, 23.471], [8.49, 0.269, 16.594], [2.563, 0.677, 18.331], [5.123, 0.618, 23.902], [7.373, 2.177, 19.675], [7.93, 0.62, 23.836], [10.37, 0.618, 23.9], [2.442, 4.262, 17.745], [7.932, 7.664, 13.784], [7.933, 4.12, 23.848], [6.272, 0.56, 20.282], [6.553, 0.619, 22.37], [7.964, 2.376, 21.888], [10.241, 9.57, 19.71], [0.193, 5.87, 22.087], [10.375, 4.116, 23.902], [8.893, 3.444, 19.022], [1.307, 0.619, 22.378], [9.222, 5.866, 23.474], [6.836, 0.895, 13.004], [1.648, 5.93, 18.641], [6.556, 7.619, 22.37], [6.574, 7.541, 20.239], [5.472, 5.767, 19.662], [9.924, 1.749, 17.35], [4.344, 1.837, 18.212], [2.715, 2.365, 21.896], [5.424, 9.255, 19.763], [5.438, 2.369, 22.082], [0.034, 2.361, 19.644], [1.167, 7.729, 20.24], [6.513, 9.136, 18.19], [0.192, 8.375, 13.553], [4.383, 7.218, 13.173], [1.35, 4.175, 14.417], [0.816, 4.367, 16.517], [9.108, 9.46, 18.022], [9.726, 5.644, 14.908], [9.895, 6.654, 16.358], [4.482, 5.54, 14.324], [9.012, 3.485, 16.704], [1.949, 6.254, 14.412], [10.174, 2.936, 14.592], [6.298, 3.999, 16.31], [0.848, 7.624, 16.402], [1.164, 0.649, 20.186], [5.879, 7.31, 15.418], [9.595, 6.645, 12.967], [5.212, 2.141, 16.449], [7.872, 1.99, 15.4], [8.666, 1.861, 13.438], [2.986, 10.373, 14.9], [0.56, 4.322, 12.152], [4.567, 0.637, 14.503]]}, "structure_after_r2SCAN": {"cell_angstrom": [10.5, 10.5, 29.0], "elements": "O O O O O O O O Si O Si O O O Si O Si O O Si O Si O O Si Si Si O O O Si O O O Si O Si O O O Si O O O O O O O O Si Si Si Si O Si O O O O Si O O Si O Si O Si O O O Si Si Hf O O Hf Hf O O O O Hf O O O O O Hf O Hf O O O O Hf O O Hf O Hf O Hf O O O O O O Hf O O O O Hf Hf Hf O Hf O O Hf O O O Hf O Hf O O O Hf Hf O O Hf O Hf O O O Hf O Hf O O O Ce Ce O O O Al O Ce O O O O O O Ce Ce O Ce Al O O", "tags": "00101010110110110010100000011110010101010110100010100010111100111010101121212222121221211112112121121212221122221211212211212212212211211112121111111111111111111111111", "positions_angstrom": [[5.346, 7.885, 5.416], [6.791, 5.822, 5.817], [6.264, 0.532, 10.022], [0.037, 2.566, 6.632], [3.212, 3.458, 15.933], [3.437, 4.273, 8.051], [8.056, 3.808, 12.288], [1.665, 0.792, 5.664], [2.032, 7.02, 15.435], [8.005, 2.305, 10.145], [1.586, 2.216, 6.426], [7.201, 4.858, 9.85], [1.319, 9.796, 10.325], [2.336, 8.826, 7.162], [7.761, 0.83, 9.436], [1.855, 3.592, 9.89], [7.77, 0.373, 6.265], [4.191, 5.452, 5.792], [5.749, 2.928, 11.213], [1.474, 7.513, 7.639], [4.369, 0.682, 11.788], [8.383, 5.905, 6.086], [7.542, 0.557, 7.86], [5.347, 9.317, 7.612], [9.937, 8.491, 5.876], [5.214, 8.133, 8.727], [2.143, 9.734, 5.801], [9.834, 4.473, 9.776], [5.729, 6.132, 11.588], [3.904, 8.564, 9.604], [0.013, 0.238, 10.686], [5.153, 6.782, 7.812], [8.458, 3.424, 7.951], [5.214, 8.847, 12.855], [2.932, 2.97, 8.866], [2.861, 8.255, 14.787], [5.375, 6.476, 6.215], [8.44, 6.748, 11.009], [8.534, 5.994, 7.711], [2.596, 7.752, 11.705], [9.028, 3.075, 6.453], [2.659, 0.297, 16.3], [8.161, 7.181, 16.188], [8.937, 9.77, 5.966], [9.487, -0.272, 14.699], [9.098, 7.178, 5.339], [3.725, 9.862, 5.36], [1.899, 6.135, 6.859], [9.135, 0.01, 9.802], [8.52, 4.809, 8.822], [6.899, 6.611, 10.665], [2.922, 4.879, 6.62], [5.168, 9.394, 5.984], [10.449, 7.977, 7.33], [0.049, 9.667, 13.596], [0.84, 8.941, 5.097], [6.505, 7.811, 9.651], [0.195, 1.878, 10.707], [9.965, -0.077, 12.208], [0.422, 3.528, 10.644], [6.382, 10.398, 5.551], [2.355, 1.893, 7.812], [2.381, 8.426, 10.281], [4.077, 2.091, 9.558], [5.113, 1.524, 10.642], [8.192, 1.866, 5.757], [5.226, -0.06, 12.999], [2.261, 3.598, 5.828], [1.642, 7.392, 9.232], [8.988, 4.465, 5.602], [7.091, 7.742, 15.048], [7.228, 3.489, 10.974], [3.843, 1.937, 23.312], [1.488, 2.124, 18.379], [2.554, 3.69, 23.682], [7.666, 7.3, 18.266], [1.177, 3.688, 22.212], [0.055, 8.939, 21.915], [7.835, 5.432, 21.721], [7.829, 8.934, 21.72], [4.092, 4.532, 18.164], [3.839, 8.937, 23.312], [9.297, 5.589, 17.807], [5.308, 5.438, 21.914], [4.994, 7.187, 23.733], [6.281, 5.808, 17.81], [2.581, 8.937, 21.729], [4.88, 5.253, 16.152], [0.519, 3.78, 20.156], [10.336, 5.63, 19.604], [1.488, -0.15, 13.758], [7.799, 7.186, 23.673], [3.572, 9.247, 18.678], [6.989, 9.326, 15.357], [1.176, 7.19, 22.213], [3.983, 6.957, 19.571], [2.548, 0.187, 23.683], [2.378, 7.424, 18.511], [9.085, 7.315, 19.742], [3.845, 5.437, 23.31], [8.944, 0.476, 19.774], [6.428, 3.688, 22.207], [1.105, 9.059, 18.172], [10.24, 7.19, 23.737], [4.995, 3.687, 23.734], [2.551, 7.19, 23.685], [3.072, 6.5, 16.625], [6.257, 3.575, 20.026], [9.088, 8.937, 23.304], [2.585, 5.441, 21.728], [0.057, 1.939, 21.916], [5.304, 8.939, 21.917], [6.984, 1.176, 17.591], [9.09, 1.938, 23.305], [8.301, -0.101, 16.449], [2.362, 0.262, 18.213], [4.991, 0.188, 23.736], [7.203, 1.744, 19.518], [7.798, 0.19, 23.669], [10.238, 0.188, 23.733], [2.268, 3.807, 17.689], [7.752, 7.269, 13.645], [7.801, 3.69, 23.682], [6.112, 0.136, 20.113], [6.421, 0.189, 22.204], [7.832, 1.946, 21.721], [10.065, 9.147, 19.545], [0.06, 5.44, 21.92], [10.242, 3.686, 23.735], [8.761, 3.017, 18.883], [1.174, 0.188, 22.211], [9.089, 5.436, 23.307], [6.692, 0.64, 12.931], [1.48, 5.53, 18.456], [6.424, 7.189, 22.203], [6.428, 7.109, 20.07], [5.319, 5.341, 19.504], [9.726, 1.338, 17.147], [4.083, 1.536, 18.12], [2.583, 1.935, 21.73], [5.245, 8.827, 19.632], [5.305, 1.939, 21.916], [-0.128, 1.946, 19.604], [1.014, 7.307, 20.074], [6.305, 8.712, 18.039], [-0.021, 8.078, 13.374], [4.23, 6.925, 13.063], [1.325, 3.816, 14.384], [0.658, 3.958, 16.425], [8.913, 9.073, 17.86], [9.56, 5.24, 14.824], [9.709, 6.303, 16.224], [4.28, 5.183, 14.189], [8.914, 3.128, 16.591], [1.764, 5.933, 14.252], [10.1, 2.589, 14.409], [6.011, 3.598, 16.123], [0.652, 7.275, 16.218], [0.998, 0.212, 20.04], [5.693, 6.954, 15.273], [9.45, 6.237, 12.879], [4.989, 1.75, 16.34], [7.761, 1.698, 15.268], [8.528, 1.624, 13.32], [2.833, 10.019, 14.772], [0.513, 4.164, 12.131], [4.38, 0.33, 14.356]]}, "run_times": ["melt and quench of 2 cells with the learned potential PET-MAD, 64 runs (167 atoms): 2,063 to 5,557 s each on 4 vCPUs (AMD EPYC, Intel Xeon).", "r²SCAN relaxation, 128 runs (167 atoms): 404 to 10,695 s each on 16 vCPUs (AMD EPYC, Intel Xeon).", "HSE06 single point, 3 runs (167 atoms): 471 to 1,102 s each on 16 vCPUs (AMD EPYC, Intel Xeon)."]}